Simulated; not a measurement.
{"formula": "SiO2", "space_group": "I-42d", "property": "self-trapping of a carrier as a small polaron", "of": {"carrier": "electron"}, "method": {"name": "r²SCAN supercell at one k-point, searched from several distortions in PBEsol, with the carrier's self-interaction avoided by taking its energy from an orbital of the distorted, neutral cell and its forces from a run with a twentieth of it, and corrected for the cell's size", "program": "VASP 6.6.1, with our DFT code for the permittivities, and pydefect 0.10.1 for the correction", "known_error": "In 34 cases in oxides and halides, of which only three were free holes, it agreed with measurement on whether a carrier traps itself."}, "notes": ["A starting distortion around a single atom was calculated for Si, and for no other element.", "The remaining notes are on the crystal's structure and ground state.", "A real form can lie above another if it is made at high pressure or temperature. DFT can also misrank two forms, as r²SCAN puts rutile above anatase, and hcp Co above bcc.", "The gap in r²SCAN is typically 20 to 30% too narrow, by our tests."], "caution": "The crystal's structure or ground state is in some doubt; see the notes after the results.", "values": {"trapping_energy_eV": 0.0}, "structure": {"cell": {"a": 4.951, "c": 7.315}, "sites": [["Si", "4a", 0, 0, 0], ["O", "8d", 0.0972, 0.25, 0.125]], "relaxed_in": "r²SCAN", "starting_structure": "a calculated one from the Materials Project"}, "ground_state": {"method": "r²SCAN", "program": "our DFT code", "energy_above_hull_meV_per_atom": 6, "magnetic_order": "none"}, "notes_on_the_results": {"notes": ["The supercell has 48 atoms, and its images lie 9.9 Å apart. In that cell, at one mean-value k-point, away from Γ, VASP relaxed two starting distortions with PBEsol, and then with r²SCAN the lowest that stayed localised and the likeliest that didn't. In r²SCAN, at that k-point, the undistorted cell's lowest empty orbital is 76% on O and 24% on Si, counting only what lies within spheres about the atoms, which would miss much of it if it is s-like. The electron's level is the energy of the lowest empty orbital of the distorted, neutral cell.", "A localised electron is only metastable, and costs 0.05 eV more than a free one at the conduction-band bottom. So the trapping energy is given as 0, though that cost is within this method's error. Its level lies 3.57 eV below that edge, and the distortion costs 3.62 eV.", "35% of its orbital is on one O, with 27% in all on two Si and 20% in all on two more O nearby. The first O's 2 bonds to Si, of 1.61 Å, lengthen by 0.08 Å. The angle between those two bonds closes from 145° to 99°.", "These energies already include pydefect's correction for the cell's small size, mostly for the ions' polarisation beyond it. It lowers the electron's energy by 0.45 eV and deepens its level by 0.88 eV, but those parts depend on the supercell, and only the totals belong to the crystal. The correction uses a high-frequency permittivity of 2.1 to 2.2 by axis, and a static permittivity of 3.7 to 3.9 by axis.", "The remaining notes are on the crystal's structure and ground state.", "The crystal lies 6 meV per atom above another structure of this formula, a measured one (COD 9005017) in space group P3_221."]}, "run_times": {"this_property": ["Our DFT code, r²SCAN single point (6 atoms, 5×5×5 k-mesh): 5 s on 4 vCPUs (AMD EPYC).", "Our DFT code, r²SCAN DFPT Γ-point phonons, permittivity and Born charges with their ground state (6 atoms, 5×5×5 k-mesh, further k-points of its own for the field's response): 15 s on 4 vCPUs (AMD EPYC).", "pydefect, finite-size charge corrections, 2 runs: 3 to 4 s each on 4 vCPUs."]}}